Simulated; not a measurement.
{"material": "VNi₃ on Ge(111)", "family": "metallic compounds on silicon and germanium", "design": {"semiconductor": "Ge", "face": "(111)", "contact": "VNi3"}, "name": "VNi₃ on Ge(111)", "semiconductor": "Ge", "semiconductor_face": "(111)", "contact": "VNi3", "contact_structure": "relaxed from COD 1537762", "contact_space_group": "I4/mmm", "spin": "none, so any magnetic order is left out", "terminating_element": null, "segregated_element": null, "method": "Periodic cells of alternating semiconductor and contact, each with two interfaces and its own orientation of the contact, which takes the strain. The learned potential PET-MAD chose each cell's endings and arrangement. Our DFT code then relaxed all but the semiconductor's middle in r²SCAN (PAW, 480 eV). A barrier joins r²SCAN's Fermi level to the bulk's HSE06 band edges through the electrostatic potential in that middle, with spin–orbit coupling in the valence edge. It and the interface energy are means of the cell's two interfaces. The interface energy is against the bulk semiconductor and the strained contact, whose strain energy is the learned potential's, at the chemical potentials given, which are in the middle of any range that is left free, and against the pure element for any added atoms. That with no reservoir has each cell at the potentials that favour it least, of those that the two crystals allow. A relaxation has settled once its forces are under 0.12 eV/Å and the next step promises under 0.03 eV, or once they are under 0.35 eV/Å and two steps have gained under 0.03 eV.", "check_against_measurements": {"summary": "This method failed its comparison with measurements on such contacts. Against published barriers of 12 compound contacts on Si and Ge, half of them sputtered nitrides and most with one reading, it was 0.30 eV off (root mean square). The difference between two contacts was 0.36 eV off, which is worse than the 0.26 eV of predicting none, and had the right sign in only 7 of 18 pairs that differ by 0.2 eV or more. Three of the nitrides, including the worst miss, had an amorphous layer at the interface, which the calculation lacks, but it fails without them too. SiGe and interface energies are unchecked. So these values are this method's, and aren't known to be a real contact's.", "properties": {}}, "known_limit": "In the comparison with measurements, six of the seven contacts on Ge whose electron barriers were calculated under 0.35 eV measure 0.49 to 0.60 eV. So a low calculated electron barrier on Ge, or a high one for holes, is probably not a real contact's.", "notes": ["every interface is clean and at 0 K; the search lets the outer 3 to 4 Å of each crystal mix, which for a reactive metal can take up most or all of the contact, as that may be only 11 Å thick", "the search is short and can miss the lowest arrangement, and the barriers have no image lowering or band bending", "the k-mesh is shifted to leave out the zone's centre, so states at a band's very edge aren't sampled; a negative barrier means that the Fermi level lies in the band, and its size is rough", "VASP supplied the band edges' small steps from the k-mesh to the true extrema, and the spin–orbit shift"], "caution": "Some of these results are doubtful; see the notes after them.", "electron_barrier_eV": 0.63, "hole_barrier_eV": 0.02, "hse06_band_gap_eV": 0.65, "interface_energy_J_per_m2": 0.57, "interface_energy_with_no_reservoir_J_per_m2": 0.79, "values_are": "means over the cells", "cells_without_a_result": 0, "barrier_standard_error_eV": 0.08, "barrier_standard_error_is": "from the 0.14 eV by which such a contact's cells usually scatter", "chemical_potentials_against_the_elements_eV": {"Ge": 0.0, "V": -0.45, "Ni": -0.15}, "cells": [{"contact_face": "(101)", "contact_strains_percent": [1.1, -0.4], "area_angstrom2": 55.8, "formula": "Ge56Ni57V16", "electron_barrier_eV": 0.64, "hole_barrier_eV": 0.01, "interface_energy_J_per_m2": 0.57, "rough_electron_barriers_at_the_semiconductors_upper_and_lower_faces_from_the_field_in_its_middle_eV": [0.58, 0.7], "depth_of_the_deepest_atom_whose_bonding_differs_from_the_bulks_angstrom": 4.1, "k_mesh": [4, 4, 1], "largest_force_eV_per_angstrom": 0.045, "relaxation_settled": true, "thickest_mixed_layer_angstrom": 1.0, "contact_atoms": 73, "contact_atoms_over_3.6_angstrom_from_the_semiconductors": 40, "structure_from_the_learned_potential": {"lattice_angstrom": [[0.0, 6.951, 0.0], [-8.027, 0.0, 0.0], [1.471, -1.782, 36.548]], "species": ["Ni", "Ni", "Ni", "Ni", "Ni", "Ni", "Ni", "Ni", "V", "V", "V", "V", "Ni", "Ni", "Ni", "Ni", "Ni", "Ni", "Ni", "Ni", "Ge", "Ge", "Ge", "Ge", "Ge", "Ge", "Ge", "Ge", "Ge", "Ge", "Ge", "Ge", "Ge", "Ge", "Ge", "Ge", "Ge", "Ge", "Ge", "Ge", "Ge", "Ge", "Ge", "Ge", "Ge", "Ge", "Ge", "Ge", "Ge", "Ge", "Ge", "Ge", "Ge", "Ge", "Ge", "Ge", "Ge", "Ge", "Ge", "Ge", "Ge", "Ge", "Ge", "Ge", "Ge", "Ge", "Ge", "Ge", "Ge", "Ge", "Ge", "Ge", "Ni", "Ge", "Ge", "Ge", "Ge", "Ni", "Ni", "Ni", "Ni", "Ni", "Ni", "Ni", "Ni", "Ni", "Ni", "Ni", "Ni", "V", "V", "V", "V", "Ni", "Ni", "Ni", "Ni", "Ni", "Ni", "Ni", "Ni", "Ni", "Ni", "Ni", "Ni", "V", "V", "V", "V", "Ni", "Ni", "Ni", "Ni", "Ni", "Ni", "Ni", "Ni", "Ni", "Ni", "Ni", "Ni", "V", "V", "V", "V", "Ni", "Ni", "Ni", "Ni"], "cartesian_positions_angstrom": [[-6.589, 2.658, -14.775], [-6.584, 6.135, -14.776], [-2.569, 0.92, -14.777], [-2.574, 4.4, -14.771], [-4.97, 4.395, -14.03], [-0.956, 2.662, -14.021], [-4.959, 0.901, -13.974], [-0.945, 6.15, -13.976], [-3.392, 6.139, -13.279], [-7.411, 0.916, -13.294], [-7.384, 4.412, -13.232], [-3.367, 2.639, -13.235], [-5.671, 2.646, -12.456], [-1.653, 4.419, -12.439], [-5.733, 6.106, -12.407], [-1.718, 0.939, -12.409], [0.002, 2.637, -11.657], [-4.013, 4.403, -11.672], [-4.024, 0.882, -11.334], [-0.007, 6.202, -11.283], [-6.356, 0.935, -10.951], [-2.325, 2.737, -10.88], [-6.347, 4.318, -10.88], [-2.348, 6.129, -10.913], [-0.02, 6.878, -8.86], [-3.922, 7.022, -8.848], [-6.038, 3.542, -8.542], [-2.025, 3.398, -8.514], [-6.015, 1.13, -7.876], [-4.007, 4.708, -7.804], [-0.032, 4.652, -7.767], [-1.953, 1.093, -7.76], [-6.02, 1.158, -5.325], [0.0, 4.634, -5.325], [-2.007, 1.158, -5.325], [-4.013, 4.634, -5.325], [-4.013, 2.317, -4.506], [-6.02, 5.793, -4.506], [0.0, 2.317, -4.506], [-2.007, 5.793, -4.506], [-4.013, 2.317, -2.048], [-6.02, 5.793, -2.048], [0.0, 2.317, -2.048], [-2.007, 5.793, -2.048], [-2.007, 3.476, -1.229], [-4.013, 6.951, -1.229], [-6.02, 3.476, -1.229], [0.0, 6.951, -1.229], [-2.007, 3.476, 1.229], [-4.013, 6.951, 1.229], [-6.02, 3.476, 1.229], [0.0, 6.951, 1.229], [0.0, 4.634, 2.048], [-2.007, 1.158, 2.048], [-4.013, 4.634, 2.048], [-6.02, 1.158, 2.048], [0.0, 4.634, 4.506], [-2.007, 1.158, 4.506], [-4.013, 4.634, 4.506], [-6.02, 1.158, 4.506], [-6.02, 5.793, 5.325], [0.0, 2.317, 5.325], [-2.007, 5.793, 5.325], [-4.013, 2.317, 5.325], [-6.063, 5.767, 7.766], [-4.125, 2.421, 7.774], [-2.006, 5.695, 7.787], [-0.077, 2.35, 7.855], [-3.949, 0.09, 8.428], [-0.029, 6.91, 8.547], [-2.139, 3.395, 8.857], [-6.103, 3.54, 8.89], [-5.2, 6.042, 10.079], [-7.734, 6.129, 10.898], [-3.773, 0.874, 10.933], [-3.735, 4.368, 10.981], [-7.81, 2.57, 11.035], [-2.16, 2.654, 11.268], [-6.196, 4.232, 11.331], [-6.165, 0.895, 11.606], [-2.163, 6.106, 11.65], [-0.556, 4.383, 12.351], [-4.546, 2.614, 12.372], [-0.567, 0.851, 12.407], [-4.588, 6.082, 12.44], [-2.895, 0.916, 13.192], [-6.919, 6.054, 13.189], [-2.889, 4.323, 13.211], [-6.895, 2.635, 13.221], [-1.301, 2.63, 13.911], [-5.316, 4.332, 13.94], [-1.311, 6.081, 13.961], [-5.316, 0.884, 13.959], [-7.698, 0.878, 14.743], [-3.684, 6.091, 14.744], [-7.708, 4.347, 14.747], [-3.69, 2.615, 14.755], [-6.084, 6.086, 15.51], [-2.067, 0.885, 15.514], [-6.08, 2.616, 15.539], [-2.068, 4.346, 15.53], [-0.444, 6.09, 16.301], [-4.456, 0.873, 16.304], [-0.447, 2.612, 16.295], [-4.459, 4.354, 16.301], [-2.826, 6.091, 17.076], [-6.844, 0.87, 17.077], [-2.833, 2.612, 17.087], [-6.846, 4.356, 17.081], [-1.203, 4.35, 17.867], [-5.217, 6.09, 17.864], [-1.204, 0.877, 17.862], [-5.216, 2.614, 17.867], [-7.607, 6.091, 18.642], [-3.592, 0.873, 18.647], [-7.605, 2.616, 18.641], [-3.593, 4.356, 18.642], [-1.96, 6.088, 19.424], [-5.979, 0.876, 19.426], [-1.965, 2.611, 19.429], [-5.976, 4.353, 19.424], [-4.35, 6.091, 20.212], [-0.342, 0.882, 20.201], [-4.353, 2.61, 20.198], [-0.336, 4.346, 20.209], [-2.731, 4.355, 20.977], [-6.747, 6.088, 20.975], [-2.73, 0.865, 20.993], [-6.743, 2.623, 20.99]]}, "structure_relaxed_in_r2scan": {"lattice_angstrom": [[0.0, 6.951, 0.0], [-8.027, 0.0, 0.0], [1.48, -1.777, 36.549]], "species": ["Ni", "Ni", "Ni", "Ni", "Ni", "Ni", "Ni", "Ni", "V", "V", "V", "V", "Ni", "Ni", "Ni", "Ni", "Ni", "Ni", "Ni", "Ni", "Ge", "Ge", "Ge", "Ge", "Ge", "Ge", "Ge", "Ge", "Ge", "Ge", "Ge", "Ge", "Ge", "Ge", "Ge", "Ge", "Ge", "Ge", "Ge", "Ge", "Ge", "Ge", "Ge", "Ge", "Ge", "Ge", "Ge", "Ge", "Ge", "Ge", "Ge", "Ge", "Ge", "Ge", "Ge", "Ge", "Ge", "Ge", "Ge", "Ge", "Ge", "Ge", "Ge", "Ge", "Ge", "Ge", "Ge", "Ge", "Ge", "Ge", "Ge", "Ge", "Ni", "Ge", "Ge", "Ge", "Ge", "Ni", "Ni", "Ni", "Ni", "Ni", "Ni", "Ni", "Ni", "Ni", "Ni", "Ni", "Ni", "V", "V", "V", "V", "Ni", "Ni", "Ni", "Ni", "Ni", "Ni", "Ni", "Ni", "Ni", "Ni", "Ni", "Ni", "V", "V", "V", "V", "Ni", "Ni", "Ni", "Ni", "Ni", "Ni", "Ni", "Ni", "Ni", "Ni", "Ni", "Ni", "V", "V", "V", "V", "Ni", "Ni", "Ni", "Ni"], "cartesian_positions_angstrom": [[-6.595, 2.664, -14.774], [-6.591, 6.132, -14.78], [-2.579, 0.922, -14.782], [-2.578, 4.394, -14.771], [-4.968, 4.4, -14.014], [-0.955, 2.66, -14.008], [-4.958, 0.904, -13.96], [-0.946, 6.149, -13.96], [-3.369, 6.132, -13.288], [-7.393, 0.918, -13.303], [-7.385, 4.406, -13.25], [-3.369, 2.653, -13.244], [-5.689, 2.649, -12.459], [-1.676, 4.416, -12.443], [-5.738, 6.113, -12.42], [-1.726, 0.938, -12.424], [-0.011, 2.634, -11.658], [-4.03, 4.405, -11.657], [-4.031, 0.903, -11.344], [-0.025, 6.19, -11.296], [-6.37, 0.94, -10.939], [-2.355, 2.74, -10.887], [-6.382, 4.314, -10.891], [-2.374, 6.13, -10.895], [-0.003, 6.871, -8.863], [-3.905, 7.04, -8.829], [-6.009, 3.548, -8.548], [-2.01, 3.412, -8.532], [-6.002, 1.128, -7.864], [-3.986, 4.717, -7.806], [-0.012, 4.64, -7.766], [-1.925, 1.103, -7.764], [-6.02, 1.158, -5.325], [0.0, 4.634, -5.325], [-2.007, 1.158, -5.325], [-4.013, 4.634, -5.325], [-4.013, 2.317, -4.506], [-6.02, 5.793, -4.506], [0.0, 2.317, -4.506], [-2.007, 5.793, -4.506], [-4.013, 2.317, -2.048], [-6.02, 5.793, -2.048], [0.0, 2.317, -2.048], [-2.007, 5.793, -2.048], [-2.007, 3.476, -1.229], [-4.013, 6.951, -1.229], [-6.02, 3.476, -1.229], [0.0, 6.951, -1.229], [-2.007, 3.476, 1.229], [-4.013, 6.951, 1.229], [-6.02, 3.476, 1.229], [0.0, 6.951, 1.229], [0.0, 4.634, 2.048], [-2.007, 1.158, 2.048], [-4.013, 4.634, 2.048], [-6.02, 1.158, 2.048], [0.0, 4.634, 4.506], [-2.007, 1.158, 4.506], [-4.013, 4.634, 4.506], [-6.02, 1.158, 4.506], [-6.02, 5.793, 5.325], [0.0, 2.317, 5.325], [-2.007, 5.793, 5.325], [-4.013, 2.317, 5.325], [-6.066, 5.769, 7.761], [-4.13, 2.41, 7.789], [-2.009, 5.657, 7.795], [-0.069, 2.338, 7.829], [-3.948, 0.057, 8.41], [-0.04, 6.902, 8.538], [-2.12, 3.336, 8.845], [-6.126, 3.539, 8.87], [-5.162, 6.045, 10.103], [-7.722, 6.141, 10.896], [-3.769, 0.883, 10.966], [-3.741, 4.387, 11.01], [-7.819, 2.575, 11.062], [-2.176, 2.669, 11.238], [-6.208, 4.226, 11.297], [-6.17, 0.904, 11.588], [-2.164, 6.121, 11.616], [-0.568, 4.405, 12.349], [-4.558, 2.624, 12.39], [-0.574, 0.853, 12.408], [-4.592, 6.101, 12.469], [-2.874, 0.927, 13.204], [-6.898, 6.063, 13.188], [-2.868, 4.333, 13.213], [-6.877, 2.644, 13.222], [-1.294, 2.639, 13.898], [-5.31, 4.338, 13.934], [-1.31, 6.091, 13.951], [-5.309, 0.898, 13.954], [-7.687, 0.883, 14.735], [-3.673, 6.1, 14.745], [-7.698, 4.357, 14.741], [-3.679, 2.623, 14.757], [-6.077, 6.094, 15.509], [-2.057, 0.892, 15.523], [-6.072, 2.624, 15.548], [-2.06, 4.352, 15.536], [-0.434, 6.096, 16.304], [-4.447, 0.883, 16.306], [-0.437, 2.619, 16.289], [-4.452, 4.36, 16.299], [-2.821, 6.1, 17.07], [-6.839, 0.875, 17.071], [-2.825, 2.62, 17.085], [-6.842, 4.362, 17.076], [-1.2, 4.357, 17.866], [-5.217, 6.098, 17.859], [-1.203, 0.882, 17.86], [-5.214, 2.621, 17.867], [-7.61, 6.095, 18.65], [-3.593, 0.876, 18.652], [-7.607, 2.621, 18.645], [-3.594, 4.362, 18.646], [-1.964, 6.095, 19.428], [-5.978, 0.883, 19.429], [-1.961, 2.616, 19.433], [-5.976, 4.36, 19.428], [-4.351, 6.093, 20.203], [-0.341, 0.884, 20.187], [-4.351, 2.62, 20.183], [-0.336, 4.357, 20.199], [-2.727, 4.358, 20.982], [-6.744, 6.096, 20.985], [-2.731, 0.873, 21.0], [-6.742, 2.628, 20.993]]}}, {"contact_face": "(001)", "contact_strains_percent": [0.6, -0.4], "area_angstrom2": 97.6, "formula": "Ge106Ni116V32", "electron_barrier_eV": 0.64, "hole_barrier_eV": 0.01, "interface_energy_J_per_m2": 0.56, "k_mesh": [4, 2, 1], "largest_force_eV_per_angstrom": 0.051, "relaxation_settled": true, "thickest_mixed_layer_angstrom": 0.4, "contact_atoms": 148, "contact_atoms_over_3.6_angstrom_from_the_semiconductors": 96, "structure_from_the_learned_potential": {"lattice_angstrom": [[0.0, 6.951, 0.0], [-14.047, -3.476, 0.0], [-1.77, 1.073, 40.025]], "species": ["V", "V", "V", "Ni", "V", "V", "Ni", "Ni", "Ni", "V", "V", "V", "Ni", "Ni", "Ni", "Ni", "Ni", "Ni", "Ni", "Ni", "Ni", "Ni", "Ni", "Ni", "Ni", "Ni", "Ni", "Ni", "Ni", "Ni", "Ni", "Ni", "Ge", "Ge", "Ge", "Ge", "Ge", "Ge", "Ge", "Ge", "Ge", "Ge", "Ge", "Ni", "Ni", "Ge", "Ge", "Ge", "Ge", "Ge", "Ge", "Ge", "Ge", "Ge", "Ge", "Ge", "Ge", "Ge", "Ge", "Ge", "Ge", "Ge", "Ge", "Ge", "Ge", "Ge", "Ge", "Ge", "Ge", "Ge", "Ge", "Ge", "Ge", "Ge", "Ge", "Ge", "Ge", "Ge", "Ge", "Ge", "Ge", "Ge", "Ge", "Ge", "Ge", "Ge", "Ge", "Ge", "Ge", "Ge", "Ge", "Ge", "Ge", "Ge", "Ge", "Ge", "Ge", "Ge", "Ge", "Ge", "Ge", "Ge", "Ge", "Ge", "Ge", "Ge", "Ge", "Ge", "Ge", "Ge", "Ge", "Ge", "Ge", "Ge", "Ge", "Ge", "Ge", "Ge", "Ge", "Ge", "Ge", "Ge", "Ge", "Ge", "Ge", "Ge", "Ge", "Ge", "Ge", "Ni", "Ni", "Ge", "Ge", "Ge", "Ge", "Ge", "Ge", "Ge", "Ge", "Ge", "Ge", "Ge", "Ni", "Ni", "Ni", "Ni", "Ni", "Ni", "Ni", "Ni", "Ni", "Ni", "Ni", "Ni", "Ni", "Ni", "Ni", "Ni", "Ni", "Ni", "Ni", "Ni", "V", "V", "V", "Ni", "Ni", "V", "V", "Ni", "Ni", "V", "V", "V", "Ni", "Ni", "Ni", "Ni", "Ni", "Ni", "Ni", "Ni", "Ni", "Ni", "Ni", "Ni", "Ni", "Ni", "Ni", "Ni", "Ni", "Ni", "Ni", "Ni", "Ni", "Ni", "Ni", "Ni", "V", "V", "V", "V", "V", "V", "V", "V", "Ni", "Ni", "Ni", "Ni", "Ni", "Ni", "Ni", "Ni", "Ni", "Ni", "Ni", "Ni", "Ni", "Ni", "Ni", "Ni", "Ni", "Ni", "Ni", "Ni", "Ni", "Ni", "Ni", "Ni", "V", "V", "V", "V", "V", "V", "V", "V", "Ni", "Ni", "Ni", "Ni", "Ni", "Ni", "Ni", "Ni", "Ni", "Ni", "Ni", "Ni", "Ni", "Ni", "Ni", "Ni"], "cartesian_positions_angstrom": [[-5.014, 3.801, -14.73], [-5.004, 0.326, -14.73], [-12.031, 3.808, -14.66], [-6.798, -1.398, -14.685], [-8.512, 3.806, -14.671], [-1.506, 0.33, -14.673], [-3.218, 2.078, -14.687], [-3.208, 5.53, -14.683], [-6.807, 2.054, -14.682], [-1.491, 3.805, -14.663], [-8.526, 0.328, -14.662], [-12.032, 0.334, -14.62], [-10.272, -1.378, -14.608], [-13.79, -1.377, -14.609], [-10.28, 2.039, -14.606], [-13.781, 2.039, -14.607], [-5.002, 5.536, -13.032], [-5.012, 2.061, -13.031], [-13.812, -3.135, -12.961], [-10.25, 3.816, -12.959], [-6.762, 3.805, -12.955], [-3.253, 0.329, -12.957], [-3.286, 3.802, -12.909], [-6.73, 0.326, -12.907], [-12.031, -1.422, -12.808], [-1.529, 2.069, -12.816], [-8.486, -1.408, -12.814], [-8.498, 2.08, -12.808], [-1.516, 5.556, -12.808], [-10.268, 0.332, -12.786], [-13.794, 0.332, -12.787], [-12.03, 2.112, -12.772], [-3.432, 2.018, -11.281], [-6.61, 2.108, -11.279], [-6.58, -1.457, -11.279], [-3.403, 5.584, -11.281], [-13.815, -1.692, -11.177], [-10.246, -1.693, -11.176], [-13.826, 2.399, -11.165], [-10.229, 2.397, -11.164], [-12.03, 0.35, -11.03], [-8.503, 0.317, -10.984], [-1.511, 3.796, -10.988], [-5.059, 3.778, -10.94], [-4.955, 0.304, -10.941], [-14.038, -3.481, -8.775], [-10.03, 3.471, -8.774], [-4.085, 0.044, -8.744], [-5.939, 3.52, -8.746], [-12.036, 0.028, -8.565], [-8.077, 0.057, -8.535], [-1.947, 3.53, -8.54], [-2.028, 1.146, -7.857], [-7.996, 4.622, -7.857], [-12.035, -2.342, -7.838], [-6.022, 1.229, -7.79], [-4.001, 4.704, -7.791], [-10.064, 1.219, -7.728], [-14.01, 1.218, -7.729], [-8.027, 4.634, -5.325], [-4.013, 4.634, -5.325], [-6.02, 1.158, -5.325], [0.0, 4.634, -5.325], [-2.007, 1.158, -5.325], [-10.033, 1.158, -5.325], [-12.04, -2.317, -5.325], [-6.02, -1.158, -4.506], [-2.007, 5.793, -4.506], [-4.013, 2.317, -4.506], [-12.04, 2.317, -4.506], [0.0, 2.317, -4.506], [-8.027, 2.317, -4.506], [-10.033, -1.158, -4.506], [-6.02, -1.158, -2.048], [-2.007, 5.793, -2.048], [-4.013, 2.317, -2.048], [-12.04, 2.317, -2.048], [0.0, 2.317, -2.048], [-8.027, 2.317, -2.048], [-10.033, -1.158, -2.048], [-4.013, 0.0, -1.229], [0.0, 6.951, -1.229], [-2.007, 3.476, -1.229], [-10.033, 3.476, -1.229], [-12.04, 0.0, -1.229], [-6.02, 3.476, -1.229], [-8.027, 0.0, -1.229], [-4.013, 0.0, 1.229], [0.0, 6.951, 1.229], [-2.007, 3.476, 1.229], [-10.033, 3.476, 1.229], [-12.04, 0.0, 1.229], [-6.02, 3.476, 1.229], [-8.027, 0.0, 1.229], [-2.007, 1.158, 2.048], [-12.04, -2.317, 2.048], [0.0, 4.634, 2.048], [-8.027, 4.634, 2.048], [-10.033, 1.158, 2.048], [-4.013, 4.634, 2.048], [-6.02, 1.158, 2.048], [-2.007, 1.158, 4.506], [-12.04, -2.317, 4.506], [0.0, 4.634, 4.506], [-8.027, 4.634, 4.506], [-10.033, 1.158, 4.506], [-4.013, 4.634, 4.506], [-6.02, 1.158, 4.506], [0.0, 2.317, 5.325], [-10.033, -1.158, 5.325], [-12.04, 2.317, 5.325], [-6.02, -1.158, 5.325], [-8.027, 2.317, 5.325], [-2.007, 5.793, 5.325], [-4.013, 2.317, 5.325], [-10.068, -1.223, 7.728], [-14.015, -1.222, 7.728], [-4.008, 2.244, 7.788], [-6.032, -1.232, 7.788], [-12.043, 2.338, 7.836], [-8.005, 2.324, 7.855], [-2.036, 5.803, 7.855], [-1.954, 3.417, 8.533], [-8.086, -0.06, 8.538], [-12.042, -0.033, 8.562], [-5.948, 3.425, 8.738], [-4.096, -0.049, 8.74], [-10.039, 3.478, 8.773], [-14.047, 3.478, 8.773], [-5.074, 3.169, 10.931], [-4.973, -0.307, 10.933], [-1.529, 3.156, 10.978], [-8.52, -0.32, 10.983], [-12.046, -0.348, 11.022], [-10.247, -2.4, 11.155], [-13.845, -2.4, 11.155], [-10.26, 1.688, 11.167], [-13.832, 1.688, 11.167], [-3.421, 1.366, 11.272], [-6.624, 4.841, 11.272], [-6.599, 1.455, 11.271], [-3.448, 4.929, 11.272], [-12.046, -2.113, 12.76], [-13.81, -0.335, 12.774], [-8.512, 4.87, 12.797], [-1.534, 1.393, 12.797], [-10.284, -0.334, 12.777], [-8.502, 1.405, 12.81], [-1.544, 4.88, 12.809], [-12.046, 1.42, 12.8], [-6.745, -0.328, 12.901], [-3.303, 3.147, 12.903], [-6.778, 3.145, 12.947], [-3.269, -0.331, 12.946], [-10.265, 3.134, 12.95], [-13.828, 3.134, 12.95], [-5.018, 1.411, 13.023], [-5.028, 4.888, 13.024], [-13.797, -2.04, 14.597], [-10.296, -2.04, 14.598], [-13.805, 1.376, 14.599], [-10.289, 1.376, 14.601], [-12.048, -0.338, 14.613], [-1.506, 3.143, 14.655], [-8.543, -0.332, 14.656], [-6.823, 4.895, 14.674], [-3.224, 1.419, 14.674], [-1.521, -0.333, 14.666], [-8.528, 3.143, 14.667], [-6.813, 1.397, 14.678], [-3.233, 4.872, 14.678], [-12.048, 3.141, 14.653], [-5.029, 3.146, 14.724], [-5.019, -0.33, 14.724], [-1.49, 1.408, 16.436], [-5.021, 1.406, 16.462], [-8.554, 1.402, 16.439], [-12.047, 1.399, 16.405], [-1.492, 4.877, 16.437], [-5.024, 4.881, 16.462], [-8.556, 4.884, 16.439], [-12.047, -2.067, 16.408], [-3.251, 3.143, 16.463], [-6.792, 3.144, 16.462], [-10.3, 3.142, 16.415], [-13.794, 3.142, 16.414], [-3.253, -0.332, 16.461], [-6.793, -0.333, 16.464], [-10.303, -0.333, 16.422], [-13.791, -0.333, 16.421], [-1.492, 3.143, 18.229], [-5.02, 3.144, 18.235], [-8.552, 3.143, 18.226], [-12.049, 3.142, 18.208], [-1.493, -0.332, 18.225], [-5.02, -0.332, 18.235], [-8.553, -0.333, 18.229], [-12.049, -0.333, 18.217], [-13.793, 1.405, 18.218], [-3.255, 4.88, 18.235], [-6.791, 4.88, 18.236], [-10.305, -2.073, 18.218], [-13.793, -2.073, 18.218], [-3.254, 1.405, 18.235], [-6.789, 1.404, 18.235], [-10.306, 1.405, 18.218], [-13.796, -0.335, 20.01], [-3.255, 3.141, 20.008], [-6.784, 3.141, 20.006], [-10.304, 3.142, 20.005], [-13.796, 3.142, 20.009], [-3.254, -0.334, 20.008], [-6.784, -0.334, 20.006], [-10.303, -0.335, 20.006], [-1.498, 4.88, 20.013], [-5.018, 4.879, 20.013], [-8.547, 4.878, 20.011], [-12.052, -2.073, 20.01], [-1.498, 1.403, 20.014], [-5.017, 1.404, 20.013], [-8.547, 1.404, 20.01], [-12.052, 1.404, 20.009], [-13.799, 1.405, 21.802], [-3.248, 4.88, 21.789], [-6.781, 4.879, 21.784], [-10.307, -2.072, 21.793], [-13.799, -2.071, 21.81], [-3.249, 1.404, 21.793], [-6.781, 1.403, 21.784], [-10.308, 1.404, 21.79], [-12.057, 3.142, 21.802], [-1.499, -0.333, 21.801], [-5.014, -0.335, 21.784], [-8.549, -0.335, 21.784], [-12.057, -0.335, 21.802], [-1.498, 3.141, 21.802], [-5.014, 3.141, 21.784], [-8.55, 3.14, 21.785], [-12.057, 1.402, 23.597], [-1.498, 4.878, 23.595], [-5.008, 4.877, 23.554], [-8.548, 4.877, 23.558], [-12.053, -2.072, 23.604], [-1.502, 1.404, 23.603], [-5.01, 1.401, 23.556], [-8.55, 1.402, 23.556], [-13.8, 3.136, 23.61], [-3.244, -0.338, 23.58], [-6.777, -0.337, 23.557], [-10.309, -0.332, 23.581], [-13.8, -0.329, 23.612], [-3.247, 3.144, 23.579], [-6.78, 3.138, 23.557], [-10.311, 3.137, 23.582]]}, "structure_relaxed_in_r2scan": {"lattice_angstrom": [[0.0, 6.951, 0.0], [-14.047, -3.476, 0.0], [-1.769, 1.082, 40.037]], "species": ["V", "V", "V", "Ni", "V", "V", "Ni", "Ni", "Ni", "V", "V", "V", "Ni", "Ni", "Ni", "Ni", "Ni", "Ni", "Ni", "Ni", "Ni", "Ni", "Ni", "Ni", "Ni", "Ni", "Ni", "Ni", "Ni", "Ni", "Ni", "Ni", "Ge", "Ge", "Ge", "Ge", "Ge", "Ge", "Ge", "Ge", "Ge", "Ge", "Ge", "Ni", "Ni", "Ge", "Ge", "Ge", "Ge", "Ge", "Ge", "Ge", "Ge", "Ge", "Ge", "Ge", "Ge", "Ge", "Ge", "Ge", "Ge", "Ge", "Ge", "Ge", "Ge", "Ge", "Ge", "Ge", "Ge", "Ge", "Ge", "Ge", "Ge", "Ge", "Ge", "Ge", "Ge", "Ge", "Ge", "Ge", "Ge", "Ge", "Ge", "Ge", "Ge", "Ge", "Ge", "Ge", "Ge", "Ge", "Ge", "Ge", "Ge", "Ge", "Ge", "Ge", "Ge", "Ge", "Ge", "Ge", "Ge", "Ge", "Ge", "Ge", "Ge", "Ge", "Ge", "Ge", "Ge", "Ge", "Ge", "Ge", "Ge", "Ge", "Ge", "Ge", "Ge", "Ge", "Ge", "Ge", "Ge", "Ge", "Ge", "Ge", "Ge", "Ge", "Ge", "Ge", "Ge", "Ni", "Ni", "Ge", "Ge", "Ge", "Ge", "Ge", "Ge", "Ge", "Ge", "Ge", "Ge", "Ge", "Ni", "Ni", "Ni", "Ni", "Ni", "Ni", "Ni", "Ni", "Ni", "Ni", "Ni", "Ni", "Ni", "Ni", "Ni", "Ni", "Ni", "Ni", "Ni", "Ni", "V", "V", "V", "Ni", "Ni", "V", "V", "Ni", "Ni", "V", "V", "V", "Ni", "Ni", "Ni", "Ni", "Ni", "Ni", "Ni", "Ni", "Ni", "Ni", "Ni", "Ni", "Ni", "Ni", "Ni", "Ni", "Ni", "Ni", "Ni", "Ni", "Ni", "Ni", "Ni", "Ni", "V", "V", "V", "V", "V", "V", "V", "V", "Ni", "Ni", "Ni", "Ni", "Ni", "Ni", "Ni", "Ni", "Ni", "Ni", "Ni", "Ni", "Ni", "Ni", "Ni", "Ni", "Ni", "Ni", "Ni", "Ni", "Ni", "Ni", "Ni", "Ni", "V", "V", "V", "V", "V", "V", "V", "V", "Ni", "Ni", "Ni", "Ni", "Ni", "Ni", "Ni", "Ni", "Ni", "Ni", "Ni", "Ni", "Ni", "Ni", "Ni", "Ni"], "cartesian_positions_angstrom": [[-5.004, 3.795, -14.74], [-5.02, 0.317, -14.74], [-12.035, 3.801, -14.681], [-6.807, -1.408, -14.693], [-8.515, 3.798, -14.688], [-1.508, 0.323, -14.69], [-3.216, 2.068, -14.694], [-3.207, 5.527, -14.687], [-6.817, 2.05, -14.685], [-1.493, 3.8, -14.676], [-8.531, 0.324, -14.674], [-12.035, 0.331, -14.637], [-10.28, -1.378, -14.601], [-13.791, -1.378, -14.602], [-10.288, 2.031, -14.6], [-13.782, 2.033, -14.602], [-5.011, 5.53, -13.038], [-5.012, 2.054, -13.04], [-13.813, -3.135, -12.964], [-10.258, 3.816, -12.964], [-6.76, 3.8, -12.981], [-3.263, 0.323, -12.983], [-3.29, 3.793, -12.922], [-6.734, 0.317, -12.92], [-12.035, -1.421, -12.812], [-1.527, 2.063, -12.821], [-8.496, -1.413, -12.824], [-8.513, 2.075, -12.802], [-1.511, 5.551, -12.809], [-10.272, 0.33, -12.779], [-13.8, 0.331, -12.783], [-12.036, 2.116, -12.773], [-3.428, 1.968, -11.279], [-6.62, 2.125, -11.294], [-6.595, -1.508, -11.274], [-3.402, 5.602, -11.294], [-13.818, -1.707, -11.152], [-10.258, -1.706, -11.152], [-13.828, 2.428, -11.131], [-10.241, 2.431, -11.131], [-12.037, 0.362, -11.025], [-8.476, 0.305, -11.006], [-1.548, 3.792, -11.007], [-5.036, 3.756, -10.932], [-4.986, 0.284, -10.934], [-14.05, -3.487, -8.723], [-10.025, 3.462, -8.721], [-4.117, 0.05, -8.737], [-5.915, 3.525, -8.737], [-12.037, 0.02, -8.555], [-8.071, 0.048, -8.539], [-1.957, 3.524, -8.54], [-2.053, 1.131, -7.857], [-7.977, 4.607, -7.857], [-12.037, -2.357, -7.83], [-6.036, 1.237, -7.775], [-3.992, 4.711, -7.777], [-10.055, 1.197, -7.734], [-14.019, 1.198, -7.734], [-8.027, 4.634, -5.325], [-4.013, 4.634, -5.325], [-6.02, 1.158, -5.325], [0.0, 4.634, -5.325], [-2.007, 1.158, -5.325], [-10.033, 1.158, -5.325], [-12.04, -2.317, -5.325], [-6.02, -1.158, -4.506], [-2.007, 5.793, -4.506], [-4.013, 2.317, -4.506], [-12.04, 2.317, -4.506], [0.0, 2.317, -4.506], [-8.027, 2.317, -4.506], [-10.033, -1.158, -4.506], [-6.02, -1.158, -2.048], [-2.007, 5.793, -2.048], [-4.013, 2.317, -2.048], [-12.04, 2.317, -2.048], [0.0, 2.317, -2.048], [-8.027, 2.317, -2.048], [-10.033, -1.158, -2.048], [-4.013, 0.0, -1.229], [0.0, 6.951, -1.229], [-2.007, 3.476, -1.229], [-10.033, 3.476, -1.229], [-12.04, 0.0, -1.229], [-6.02, 3.476, -1.229], [-8.027, 0.0, -1.229], [-4.013, 0.0, 1.229], [0.0, 6.951, 1.229], [-2.007, 3.476, 1.229], [-10.033, 3.476, 1.229], [-12.04, 0.0, 1.229], [-6.02, 3.476, 1.229], [-8.027, 0.0, 1.229], [-2.007, 1.158, 2.048], [-12.04, -2.317, 2.048], [0.0, 4.634, 2.048], [-8.027, 4.634, 2.048], [-10.033, 1.158, 2.048], [-4.013, 4.634, 2.048], [-6.02, 1.158, 2.048], [-2.007, 1.158, 4.506], [-12.04, -2.317, 4.506], [0.0, 4.634, 4.506], [-8.027, 4.634, 4.506], [-10.033, 1.158, 4.506], [-4.013, 4.634, 4.506], [-6.02, 1.158, 4.506], [0.0, 2.317, 5.325], [-10.033, -1.158, 5.325], [-12.04, 2.317, 5.325], [-6.02, -1.158, 5.325], [-8.027, 2.317, 5.325], [-2.007, 5.793, 5.325], [-4.013, 2.317, 5.325], [-10.064, -1.2, 7.733], [-14.028, -1.199, 7.732], [-4.0, 2.237, 7.775], [-6.045, -1.238, 7.777], [-12.046, 2.355, 7.829], [-7.984, 2.342, 7.856], [-2.059, 5.818, 7.856], [-1.965, 3.425, 8.539], [-8.08, -0.051, 8.54], [-12.046, -0.022, 8.554], [-5.921, 3.423, 8.736], [-4.121, -0.052, 8.737], [-10.033, 3.485, 8.721], [-14.057, 3.488, 8.72], [-5.05, 3.186, 10.932], [-5.003, -0.287, 10.929], [-1.561, 3.162, 11.005], [-8.49, -0.322, 11.005], [-12.047, -0.368, 11.023], [-10.255, -2.434, 11.128], [-13.843, -2.437, 11.128], [-10.266, 1.701, 11.148], [-13.827, 1.7, 11.148], [-3.418, 1.344, 11.29], [-6.636, 4.819, 11.289], [-6.609, 1.501, 11.274], [-3.442, 4.978, 11.27], [-12.047, -2.123, 12.768], [-13.812, -0.337, 12.774], [-8.526, 4.869, 12.804], [-1.525, 1.393, 12.797], [-10.284, -0.338, 12.778], [-8.51, 1.406, 12.816], [-1.541, 4.882, 12.819], [-12.048, 1.415, 12.807], [-6.747, -0.324, 12.917], [-3.303, 3.152, 12.915], [-6.774, 3.146, 12.978], [-3.278, -0.331, 12.977], [-10.27, 3.128, 12.96], [-13.826, 3.128, 12.96], [-5.025, 1.415, 13.036], [-5.026, 4.89, 13.034], [-13.796, -2.038, 14.594], [-10.302, -2.04, 14.597], [-13.804, 1.37, 14.596], [-10.293, 1.371, 14.596], [-12.049, -0.338, 14.632], [-1.507, 3.144, 14.668], [-8.545, -0.332, 14.671], [-6.83, 4.893, 14.681], [-3.22, 1.419, 14.68], [-1.522, -0.33, 14.683], [-8.529, 3.145, 14.685], [-6.821, 1.401, 14.688], [-3.231, 4.877, 14.688], [-12.049, 3.143, 14.676], [-5.018, 3.151, 14.735], [-5.033, -0.327, 14.735], [-1.493, 1.411, 16.434], [-5.023, 1.409, 16.461], [-8.558, 1.403, 16.435], [-12.049, 1.397, 16.402], [-1.493, 4.878, 16.433], [-5.027, 4.885, 16.461], [-8.559, 4.887, 16.437], [-12.05, -2.064, 16.406], [-3.252, 3.144, 16.466], [-6.794, 3.147, 16.466], [-10.304, 3.144, 16.418], [-13.794, 3.143, 16.416], [-3.256, -0.329, 16.464], [-6.798, -0.332, 16.467], [-10.306, -0.332, 16.425], [-13.792, -0.332, 16.423], [-1.494, 3.145, 18.229], [-5.021, 3.145, 18.238], [-8.554, 3.144, 18.227], [-12.051, 3.143, 18.211], [-1.496, -0.332, 18.225], [-5.025, -0.33, 18.239], [-8.557, -0.332, 18.23], [-12.051, -0.332, 18.222], [-13.796, 1.408, 18.228], [-3.257, 4.884, 18.242], [-6.792, 4.88, 18.245], [-10.308, -2.072, 18.229], [-13.795, -2.072, 18.229], [-3.254, 1.405, 18.244], [-6.791, 1.408, 18.243], [-10.305, 1.407, 18.228], [-13.799, -0.333, 20.014], [-3.257, 3.144, 20.013], [-6.786, 3.143, 20.01], [-10.306, 3.144, 20.01], [-13.799, 3.144, 20.012], [-3.258, -0.332, 20.012], [-6.787, -0.332, 20.01], [-10.306, -0.332, 20.012], [-1.501, 4.882, 20.019], [-5.02, 4.881, 20.021], [-8.549, 4.881, 20.018], [-12.054, -2.071, 20.018], [-1.501, 1.406, 20.021], [-5.021, 1.406, 20.02], [-8.55, 1.405, 20.018], [-12.055, 1.407, 20.016], [-13.802, 1.405, 21.809], [-3.25, 4.881, 21.8], [-6.782, 4.88, 21.792], [-10.31, -2.07, 21.805], [-13.802, -2.069, 21.82], [-3.252, 1.405, 21.804], [-6.786, 1.405, 21.792], [-10.312, 1.405, 21.801], [-12.059, 3.145, 21.802], [-1.499, -0.33, 21.802], [-5.015, -0.331, 21.786], [-8.55, -0.335, 21.788], [-12.058, -0.334, 21.803], [-1.502, 3.142, 21.802], [-5.016, 3.141, 21.788], [-8.553, 3.144, 21.787], [-12.061, 1.406, 23.608], [-1.501, 4.882, 23.606], [-5.009, 4.881, 23.564], [-8.55, 4.878, 23.567], [-12.059, -2.069, 23.614], [-1.503, 1.406, 23.612], [-5.014, 1.403, 23.565], [-8.554, 1.406, 23.565], [-13.803, 3.138, 23.626], [-3.248, -0.337, 23.594], [-6.78, -0.335, 23.57], [-10.314, -0.328, 23.598], [-13.805, -0.324, 23.629], [-3.25, 3.147, 23.596], [-6.784, 3.141, 23.57], [-10.314, 3.138, 23.597]]}}, {"contact_face": "(001)", "contact_strains_percent": [-0.4, -4.2], "area_angstrom2": 69.7, "formula": "Ge73Ni86V24", "electron_barrier_eV": 0.61, "hole_barrier_eV": 0.04, "interface_energy_J_per_m2": 0.57, "rough_electron_barriers_at_the_semiconductors_upper_and_lower_faces_from_the_field_in_its_middle_eV": [0.45, 0.76], "k_mesh": [4, 4, 1], "largest_force_eV_per_angstrom": 0.029, "relaxation_settled": true, "thickest_mixed_layer_angstrom": 0.5, "contact_atoms": 110, "contact_atoms_over_3.6_angstrom_from_the_semiconductors": 72, "structure_from_the_learned_potential": {"lattice_angstrom": [[0.0, 6.951, 0.0], [-10.033, -3.476, 0.0], [-1.606, -0.876, 40.073]], "species": ["V", "Ni", "V", "Ni", "V", "V", "V", "V", "Ni", "Ni", "Ni", "Ni", "Ni", "Ni", "Ni", "Ni", "Ni", "Ni", "Ni", "Ni", "Ni", "Ni", "Ni", "Ni", "Ge", "Ge", "Ge", "Ge", "Ge", "Ge", "Ge", "Ni", "Ge", "Ge", "Ge", "Ge", "Ge", "Ge", "Ge", "Ge", "Ge", "Ge", "Ge", "Ge", "Ge", "Ge", "Ge", "Ge", "Ge", "Ge", "Ge", "Ge", "Ge", "Ge", "Ge", "Ge", "Ge", "Ge", "Ge", "Ge", "Ge", "Ge", "Ge", "Ge", "Ge", "Ge", "Ge", "Ge", "Ge", "Ge", "Ge", "Ge", "Ge", "Ge", "Ge", "Ge", "Ge", "Ge", "Ge", "Ge", "Ge", "Ge", "Ge", "Ge", "Ge", "Ge", "Ge", "Ge", "Ge", "Ge", "Ge", "Ge", "Ni", "Ge", "Ge", "Ge", "Ge", "Ge", "Ge", "Ni", "Ni", "Ni", "Ni", "Ni", "Ni", "Ni", "Ni", "Ni", "Ni", "Ni", "Ni", "Ni", "Ni", "Ni", "Ni", "V", "Ni", "V", "V", "V", "V", "V", "Ni", "Ni", "Ni", "Ni", "Ni", "Ni", "Ni", "Ni", "Ni", "Ni", "Ni", "Ni", "Ni", "Ni", "Ni", "Ni", "Ni", "Ni", "Ni", "V", "V", "V", "V", "V", "V", "Ni", "Ni", "Ni", "Ni", "Ni", "Ni", "Ni", "Ni", "Ni", "Ni", "Ni", "Ni", "Ni", "Ni", "Ni", "Ni", "Ni", "Ni", "V", "V", "V", "V", "V", "V", "Ni", "Ni", "Ni", "Ni", "Ni", "Ni", "Ni", "Ni", "Ni", "Ni", "Ni", "Ni"], "cartesian_positions_angstrom": [[-6.914, 0.888, -14.671], [-5.223, 2.636, -14.656], [-6.921, 4.359, -14.649], [-5.259, -0.861, -14.651], [-3.563, 4.357, -14.636], [-3.568, 0.886, -14.629], [-0.235, 4.357, -14.608], [-0.223, 0.886, -14.582], [-8.624, -0.869, -14.596], [-8.608, 2.641, -14.589], [-1.866, 6.104, -14.583], [-1.874, 2.618, -14.566], [-3.602, -0.85, -12.893], [-6.878, 2.631, -12.887], [-8.571, 0.897, -12.869], [-5.268, 0.895, -12.874], [-6.908, -0.844, -12.872], [-5.249, 4.366, -12.821], [-3.603, 2.63, -12.801], [-1.915, 4.366, -12.793], [-1.911, 0.896, -12.755], [-8.538, -2.581, -12.726], [-0.213, 6.096, -12.719], [-0.217, 2.66, -12.656], [-5.307, -0.874, -11.194], [-5.305, 2.673, -11.119], [-8.327, 2.422, -11.122], [-2.081, 5.988, -11.12], [-8.351, -0.585, -11.097], [-2.084, 2.766, -11.046], [-0.126, 0.859, -10.942], [-3.709, 0.826, -10.879], [-5.964, 3.422, -8.734], [-4.021, 0.06, -8.688], [-8.03, -0.026, -8.662], [-2.019, 3.47, -8.639], [-0.013, 0.1, -8.564], [-10.037, 1.173, -7.846], [-4.02, 4.668, -7.831], [-7.963, -2.328, -7.793], [-6.023, 1.157, -7.784], [-2.043, 1.193, -7.72], [-8.027, -2.317, -5.325], [-4.013, 4.634, -5.325], [-6.02, 1.158, -5.325], [0.0, 4.634, -5.325], [-2.007, 1.158, -5.325], [-6.02, -1.158, -4.506], [-2.007, 5.793, -4.506], [-4.013, 2.317, -4.506], [-8.027, 2.317, -4.506], [0.0, 2.317, -4.506], [-6.02, -1.158, -2.048], [-2.007, 5.793, -2.048], [-4.013, 2.317, -2.048], [-8.027, 2.317, -2.048], [0.0, 2.317, -2.048], [-4.013, 0.0, -1.229], [0.0, 6.951, -1.229], [-2.007, 3.476, -1.229], [-6.02, 3.476, -1.229], [-8.027, 0.0, -1.229], [-4.013, 0.0, 1.229], [0.0, 6.951, 1.229], [-2.007, 3.476, 1.229], [-6.02, 3.476, 1.229], [-8.027, 0.0, 1.229], [-2.007, 1.158, 2.048], [-8.027, -2.317, 2.048], [0.0, 4.634, 2.048], [-4.013, 4.634, 2.048], [-6.02, 1.158, 2.048], [-2.007, 1.158, 4.506], [-8.027, -2.317, 4.506], [0.0, 4.634, 4.506], [-4.013, 4.634, 4.506], [-6.02, 1.158, 4.506], [0.0, 2.317, 5.325], [-6.02, -1.158, 5.325], [-8.027, 2.317, 5.325], [-2.007, 5.793, 5.325], [-4.013, 2.317, 5.325], [-0.014, 2.291, 7.785], [-8.053, 2.366, 7.799], [-6.043, -1.09, 7.808], [-4.04, 2.365, 7.788], [-2.007, 5.831, 7.82], [-2.0, 3.484, 8.599], [-8.094, 0.039, 8.615], [-6.013, 3.543, 8.64], [-4.033, 0.08, 8.711], [0.006, 0.032, 8.813], [-3.476, 1.63, 10.637], [-5.241, 3.441, 11.016], [-1.73, 0.054, 11.039], [-1.828, 3.491, 11.05], [-8.47, 0.022, 11.058], [-8.618, 3.52, 11.068], [-5.148, -0.021, 11.077], [-1.837, 5.24, 12.635], [-5.166, -1.744, 12.642], [-3.514, 3.479, 12.645], [-0.15, 3.503, 12.644], [-8.512, 1.76, 12.66], [-8.537, -1.721, 12.67], [-5.199, 1.744, 12.682], [-6.866, 3.496, 12.682], [-6.841, -0.002, 12.681], [-1.807, 1.754, 12.699], [-3.484, 0.011, 12.737], [-0.164, 0.008, 12.776], [-1.833, 3.503, 14.464], [-5.174, 3.492, 14.474], [-8.52, 0.017, 14.474], [-5.185, 0.002, 14.484], [-3.504, 5.22, 14.488], [-8.509, 3.489, 14.499], [-6.845, 1.751, 14.5], [-6.85, -1.73, 14.502], [-3.506, 1.749, 14.507], [-0.159, 5.218, 14.507], [-0.163, 1.761, 14.511], [-1.835, 0.007, 14.514], [-1.833, 1.753, 16.312], [-5.177, 1.75, 16.309], [-8.519, 1.749, 16.313], [-1.834, 5.223, 16.313], [-5.175, -1.727, 16.309], [-8.518, -1.724, 16.313], [-0.157, 0.012, 16.33], [-3.509, 0.012, 16.329], [-6.849, 0.011, 16.325], [-0.16, 3.49, 16.326], [-3.504, 3.487, 16.324], [-6.844, 3.488, 16.328], [-0.16, 1.751, 18.147], [-3.505, 1.75, 18.146], [-6.848, 1.75, 18.148], [-0.16, 5.226, 18.147], [-3.505, 5.226, 18.147], [-6.847, -1.726, 18.148], [-8.522, 0.012, 18.148], [-1.834, 3.487, 18.148], [-5.176, 3.487, 18.148], [-8.521, 3.487, 18.147], [-1.834, 0.011, 18.145], [-5.179, 0.011, 18.147], [-0.161, 3.487, 19.966], [-3.504, 3.487, 19.966], [-6.848, 3.487, 19.967], [-0.161, 0.011, 19.965], [-3.504, 0.011, 19.965], [-6.848, 0.011, 19.967], [-8.522, -1.726, 19.982], [-1.833, 1.749, 19.98], [-5.175, 1.749, 19.982], [-8.522, 1.749, 19.982], [-1.833, 5.225, 19.98], [-5.175, -1.726, 19.982], [-8.524, 0.012, 21.798], [-1.834, 3.488, 21.801], [-5.171, 3.488, 21.8], [-8.526, 3.487, 21.796], [-1.834, 0.011, 21.799], [-5.169, 0.011, 21.799], [-6.848, 1.748, 21.799], [-0.166, 5.224, 21.802], [-3.502, 5.224, 21.806], [-6.848, -1.728, 21.8], [-0.168, 1.748, 21.801], [-3.501, 1.748, 21.802], [-8.529, 1.75, 23.613], [-1.832, 5.225, 23.63], [-5.165, -1.726, 23.624], [-8.535, -1.73, 23.61], [-1.838, 1.746, 23.629], [-5.158, 1.746, 23.617], [-6.843, 0.01, 23.62], [-0.173, 3.486, 23.638], [-3.498, 3.486, 23.644], [-6.846, 3.486, 23.619], [-0.172, 0.008, 23.638], [-3.494, 0.009, 23.65]]}, "structure_relaxed_in_r2scan": {"lattice_angstrom": [[0.0, 6.951, 0.0], [-10.033, -3.476, 0.0], [-1.603, -0.867, 40.084]], "species": ["V", "Ni", "V", "Ni", "V", "V", "V", "V", "Ni", "Ni", "Ni", "Ni", "Ni", "Ni", "Ni", "Ni", "Ni", "Ni", "Ni", "Ni", "Ni", "Ni", "Ni", "Ni", "Ge", "Ge", "Ge", "Ge", "Ge", "Ge", "Ge", "Ni", "Ge", "Ge", "Ge", "Ge", "Ge", "Ge", "Ge", "Ge", "Ge", "Ge", "Ge", "Ge", "Ge", "Ge", "Ge", "Ge", "Ge", "Ge", "Ge", "Ge", "Ge", "Ge", "Ge", "Ge", "Ge", "Ge", "Ge", "Ge", "Ge", "Ge", "Ge", "Ge", "Ge", "Ge", "Ge", "Ge", "Ge", "Ge", "Ge", "Ge", "Ge", "Ge", "Ge", "Ge", "Ge", "Ge", "Ge", "Ge", "Ge", "Ge", "Ge", "Ge", "Ge", "Ge", "Ge", "Ge", "Ge", "Ge", "Ge", "Ge", "Ni", "Ge", "Ge", "Ge", "Ge", "Ge", "Ge", "Ni", "Ni", "Ni", "Ni", "Ni", "Ni", "Ni", "Ni", "Ni", "Ni", "Ni", "Ni", "Ni", "Ni", "Ni", "Ni", "V", "Ni", "V", "V", "V", "V", "V", "Ni", "Ni", "Ni", "Ni", "Ni", "Ni", "Ni", "Ni", "Ni", "Ni", "Ni", "Ni", "Ni", "Ni", "Ni", "Ni", "Ni", "Ni", "Ni", "V", "V", "V", "V", "V", "V", "Ni", "Ni", "Ni", "Ni", "Ni", "Ni", "Ni", "Ni", "Ni", "Ni", "Ni", "Ni", "Ni", "Ni", "Ni", "Ni", "Ni", "Ni", "V", "V", "V", "V", "V", "V", "Ni", "Ni", "Ni", "Ni", "Ni", "Ni", "Ni", "Ni", "Ni", "Ni", "Ni", "Ni"], "cartesian_positions_angstrom": [[-6.921, 0.875, -14.68], [-5.224, 2.628, -14.652], [-6.923, 4.354, -14.652], [-5.264, -0.87, -14.644], [-3.563, 4.351, -14.646], [-3.565, 0.879, -14.647], [-0.236, 4.355, -14.608], [-0.227, 0.875, -14.598], [-8.638, -0.882, -14.578], [-8.604, 2.64, -14.57], [-1.869, 6.095, -14.573], [-1.872, 2.615, -14.551], [-3.603, -0.847, -12.901], [-6.877, 2.629, -12.882], [-8.569, 0.9, -12.858], [-5.264, 0.894, -12.894], [-6.908, -0.841, -12.873], [-5.253, 4.37, -12.831], [-3.611, 2.634, -12.807], [-1.921, 4.367, -12.78], [-1.919, 0.902, -12.759], [-8.548, -2.582, -12.717], [-0.22, 6.094, -12.73], [-0.223, 2.667, -12.636], [-5.305, -0.88, -11.195], [-5.317, 2.693, -11.102], [-8.327, 2.427, -11.108], [-2.103, 5.996, -11.114], [-8.346, -0.591, -11.087], [-2.104, 2.77, -11.025], [-0.154, 0.851, -10.933], [-3.731, 0.84, -10.872], [-5.968, 3.425, -8.71], [-3.999, 0.079, -8.675], [-8.029, -0.022, -8.646], [-2.031, 3.468, -8.614], [-0.022, 0.104, -8.544], [-10.042, 1.166, -7.855], [-4.024, 4.682, -7.83], [-7.967, -2.331, -7.797], [-6.01, 1.147, -7.782], [-2.038, 1.193, -7.705], [-8.027, -2.317, -5.325], [-4.013, 4.634, -5.325], [-6.02, 1.158, -5.325], [0.0, 4.634, -5.325], [-2.007, 1.158, -5.325], [-6.02, -1.158, -4.506], [-2.007, 5.793, -4.506], [-4.013, 2.317, -4.506], [-8.027, 2.317, -4.506], [0.0, 2.317, -4.506], [-6.02, -1.158, -2.048], [-2.007, 5.793, -2.048], [-4.013, 2.317, -2.048], [-8.027, 2.317, -2.048], [0.0, 2.317, -2.048], [-4.013, 0.0, -1.229], [0.0, 6.951, -1.229], [-2.007, 3.476, -1.229], [-6.02, 3.476, -1.229], [-8.027, 0.0, -1.229], [-4.013, 0.0, 1.229], [0.0, 6.951, 1.229], [-2.007, 3.476, 1.229], [-6.02, 3.476, 1.229], [-8.027, 0.0, 1.229], [-2.007, 1.158, 2.048], [-8.027, -2.317, 2.048], [0.0, 4.634, 2.048], [-4.013, 4.634, 2.048], [-6.02, 1.158, 2.048], [-2.007, 1.158, 4.506], [-8.027, -2.317, 4.506], [0.0, 4.634, 4.506], [-4.013, 4.634, 4.506], [-6.02, 1.158, 4.506], [0.0, 2.317, 5.325], [-6.02, -1.158, 5.325], [-8.027, 2.317, 5.325], [-2.007, 5.793, 5.325], [-4.013, 2.317, 5.325], [0.001, 2.304, 7.78], [-8.048, 2.367, 7.805], [-6.028, -1.087, 7.814], [-4.021, 2.378, 7.782], [-1.991, 5.842, 7.814], [-1.979, 3.496, 8.58], [-8.076, 0.039, 8.614], [-5.995, 3.54, 8.637], [-4.011, 0.082, 8.682], [0.014, 0.039, 8.778], [-3.484, 1.61, 10.596], [-5.258, 3.44, 11.014], [-1.72, 0.047, 11.016], [-1.832, 3.484, 11.035], [-8.464, 0.02, 11.05], [-8.634, 3.522, 11.048], [-5.145, -0.021, 11.063], [-1.828, 5.241, 12.617], [-5.168, -1.742, 12.621], [-3.516, 3.48, 12.637], [-0.153, 3.494, 12.63], [-8.522, 1.763, 12.642], [-8.537, -1.725, 12.658], [-5.189, 1.747, 12.672], [-6.875, 3.491, 12.683], [-6.835, 0.007, 12.671], [-1.819, 1.748, 12.683], [-3.48, 0.01, 12.725], [-0.169, 0.015, 12.766], [-1.831, 3.505, 14.429], [-5.171, 3.498, 14.442], [-8.524, 0.016, 14.433], [-5.184, -0.003, 14.45], [-3.502, 5.225, 14.477], [-8.509, 3.488, 14.467], [-6.842, 1.752, 14.499], [-6.848, -1.729, 14.5], [-3.504, 1.748, 14.514], [-0.157, 5.221, 14.506], [-0.166, 1.758, 14.507], [-1.833, 0.004, 14.485], [-1.831, 1.753, 16.297], [-5.176, 1.75, 16.294], [-8.52, 1.748, 16.298], [-1.833, 5.223, 16.296], [-5.174, -1.727, 16.292], [-8.518, -1.724, 16.296], [-0.155, 0.013, 16.312], [-3.508, 0.011, 16.31], [-6.851, 0.011, 16.305], [-0.16, 3.488, 16.305], [-3.499, 3.488, 16.306], [-6.845, 3.488, 16.309], [-0.158, 1.749, 18.133], [-3.504, 1.748, 18.135], [-6.846, 1.749, 18.137], [-0.159, 5.226, 18.134], [-3.503, 5.226, 18.132], [-6.846, -1.726, 18.136], [-8.521, 0.012, 18.15], [-1.832, 3.488, 18.15], [-5.173, 3.488, 18.147], [-8.517, 3.487, 18.15], [-1.831, 0.011, 18.147], [-5.178, 0.011, 18.147], [-0.161, 3.486, 19.966], [-3.503, 3.486, 19.964], [-6.846, 3.486, 19.965], [-0.16, 0.01, 19.964], [-3.502, 0.01, 19.963], [-6.847, 0.01, 19.966], [-8.52, -1.727, 19.979], [-1.831, 1.748, 19.975], [-5.174, 1.747, 19.978], [-8.52, 1.748, 19.978], [-1.832, 5.224, 19.978], [-5.174, -1.727, 19.98], [-8.525, 0.011, 21.808], [-1.834, 3.487, 21.808], [-5.167, 3.487, 21.809], [-8.524, 3.487, 21.804], [-1.832, 0.01, 21.808], [-5.166, 0.01, 21.806], [-6.845, 1.75, 21.794], [-0.164, 5.224, 21.798], [-3.499, 5.224, 21.803], [-6.846, -1.727, 21.796], [-0.166, 1.75, 21.799], [-3.498, 1.749, 21.798], [-8.526, 1.749, 23.626], [-1.828, 5.226, 23.645], [-5.166, -1.727, 23.632], [-8.536, -1.73, 23.622], [-1.837, 1.746, 23.642], [-5.156, 1.746, 23.622], [-6.845, 0.01, 23.627], [-0.174, 3.487, 23.648], [-3.493, 3.487, 23.657], [-6.844, 3.486, 23.626], [-0.169, 0.009, 23.648], [-3.491, 0.01, 23.659]]}}], "notes_on_the_results": {"notes": ["at hole barriers under 0.02 eV the Fermi level is inside r²SCAN's own valence band, whose holes may hold the barrier up", "the search could add or remove atoms at the chemical potentials given, as if from a reservoir, and the interface energy includes what that gained; had the two crystals been their only source, with pure elements left over, the same cells would give 0.79 J/m², or less if those elements reacted in turn"]}, "run_times": ["structure search with the learned potential PET-MAD, 5 runs (129 to 254 atoms): 802 to 1,077 s each on 16 vCPUs (AMD EPYC, Intel Xeon).", "r²SCAN relaxation in our DFT code, 2 runs (129 to 183 atoms): 227 to 487 s each on 16 vCPUs (Intel Xeon).", "r²SCAN single point in our DFT code (129 atoms): 1,765 s on 16 vCPUs (Intel Xeon).", "r²SCAN relaxation in our DFT code (254 atoms): 273 s on 60 vCPUs (AMD EPYC).", "r²SCAN single point in our DFT code, 2 runs (183 to 254 atoms): 227 to 276 s each on 60 vCPUs (AMD EPYC)."]}